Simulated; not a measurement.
{"formula": "Ba5GeBr5", "space_group": "C2/m", "property": "electric field gradients and quadrupole couplings", "method": {"name": "r²SCAN+rVV10", "program": "dft", "known_error": "In our tests on 74 crystals, 83 quadrupole couplings of various elements lay typically 10% from the measured ones, and within 25% four times in five, though small ones can be far off."}, "notes": ["The gradients are for atoms at rest. Vzz is the tensor's principal value of largest size. A coupling is the size of eQVzz/h, for the isotope's tabulated quadrupole moment Q (Stone, IAEA, INDC(NDS)-0833, 2021). A site's number counts its element's sites in the structure's order."], "caution": "Some of these results are doubtful; see the notes after them.", "values": {"sites": {"Ba1": {"Vzz_1e21_V_per_m2": -20.3, "asymmetry": 0.02, "isotope": "137Ba", "quadrupole_coupling_size_MHz": 116, "highest_NQR_line_MHz": 57.9}, "Ba2": {"Vzz_1e21_V_per_m2": -8.18, "asymmetry": 0.11, "isotope": "137Ba", "quadrupole_coupling_size_MHz": 46.7, "highest_NQR_line_MHz": 23.4}, "Ba3": {"Vzz_1e21_V_per_m2": -8.19, "asymmetry": 0.01, "isotope": "137Ba", "quadrupole_coupling_size_MHz": 46.7, "highest_NQR_line_MHz": 23.4}, "Ge": {"Vzz_1e21_V_per_m2": 3.45, "asymmetry": 0.69, "isotope": "73Ge", "quadrupole_coupling_size_MHz": 16.4, "highest_NQR_line_MHz": 2.62}, "Br1": {"Vzz_1e21_V_per_m2": -5.6, "asymmetry": 0.38, "Vzz_axis": "along b", "isotope": "79Br", "quadrupole_coupling_size_MHz": 41.8, "highest_NQR_line_MHz": 21.4}, "Br2": {"Vzz_1e21_V_per_m2": -2.39, "asymmetry": 0.53, "Vzz_axis": "at 89° to its shortest bond (to Ba)", "isotope": "79Br", "quadrupole_coupling_size_MHz": 17.9, "highest_NQR_line_MHz": 9.34}, "Br3": {"Vzz_1e21_V_per_m2": -1.83, "asymmetry": 0.49, "Vzz_axis": "towards a neighbouring Ba", "isotope": "79Br", "quadrupole_coupling_size_MHz": 13.7, "highest_NQR_line_MHz": 7.11}}}, "structure": {"cell": {"a": 14.828, "b": 6.604, "c": 9.41, "beta": 108.58}, "sites": [["Ba", "2a", 0, 0, 0], ["Ba", "4i", 0.3428, 0, 0.6783], ["Ba", "4i", 0.3413, 0, 0.1621], ["Ge", "2b", 0, 0.5, 0], ["Br", "2d", 0, 0.5, 0.5], ["Br", "4i", 0.1681, 0, 0.8283], ["Br", "4i", 0.1715, 0, 0.339]], "relaxed_in": "r²SCAN+rVV10", "starting_structure": "a calculated one from the Alexandria database"}, "ground_state": {"method": "r²SCAN+rVV10", "program": "dft", "energy_above_hull_meV_per_atom": 30, "magnetic_order": "none"}, "notes_on_the_results": {"notes": ["By Löwdin's projections, Br1's p orbital along the axis of Vzz holds 1.87 electrons, and the two across it 1.78 each on average; Br2's p orbital along the axis of Vzz holds 1.82 electrons, and the two across it 1.79 each on average; Br3's p orbital along the axis of Vzz holds 1.83 electrons, and the two across it 1.79 each on average. These counts move charge from anions to cations, so they compare only between sites with like neighbours, and to about 0.03 electron. In our tests an imbalance of under 0.2 electron followed the gradient poorly.", "At Ba1, Ba2, Ba3 and Ge, a coarser mesh of k-points may change the gradient by up to a quarter, or by 0.04 × 10²¹ V/m² where it is small."]}, "run_times": {"this_property": ["r²SCAN+rVV10 single point with electric field gradients, 2 runs (11 atoms): 31 s (240 k-points) and 45 s (480 k-points) on 16 vCPUs (Intel Xeon).", "r²SCAN+rVV10 single point (11 atoms, 240 k-points): 32 s on 16 vCPUs (Intel Xeon).", "Together these used 29 vCPU-minutes."]}}